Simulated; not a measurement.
{"formula": "KTiVF6", "space_group": "C2/c", "property": "electric field gradients and quadrupole couplings", "method": {"name": "r²SCAN+U (U = 1.4 eV on Ti and 1 eV on V)", "program": "dft", "known_error": "In our tests on 74 crystals, none a known magnet or with a U, 83 quadrupole couplings lay typically 10% from the measured ones, but small ones can be far off, and in four salts with nearly degenerate d orbitals Fe's Mössbauer splittings were mostly 1.6 to 3 times too large."}, "notes": ["The gradients are for atoms at rest. Vzz is the tensor's principal value of largest size. A coupling is the size of eQVzz/h, for the isotope's tabulated quadrupole moment Q (Stone, IAEA, INDC(NDS)-0833, 2021). A site's number counts its element's sites in the structure's order.", "The gradients are those of the magnetic state, whose order, uneven filling of the orbitals or slight distortion can give a site a gradient or an asymmetry that the structure's symmetry forbids. Where it makes a site's atoms differ, the largest is given. An NQR line leaves out the hyperfine field of that order, which would split it.", "The remaining notes are on the crystal's structure and ground state.", "The crystal's structure is within 0.1 Å of space group P-31c.", "In our tests on five chlorides and bromides, the gap in r²SCAN with a U was up to 1.5 eV too narrow. We have tested no fluoride, whose gap may be several eV too narrow.", "r²SCAN+U can choose the wrong magnetic order, or give one to a crystal that really has none.", "With a U, an order of the d orbitals can distort a crystal far more than it really does."], "caution": "Some of these results are doubtful; see the notes after them.", "values": {"sites": {"K": {"Vzz_1e21_V_per_m2": -1.19, "asymmetry": 0.36, "isotope": "39K", "quadrupole_coupling_size_MHz": 1.74, "highest_NQR_line_MHz": 0.889}, "Ti": {"Vzz_1e21_V_per_m2": 8.13, "asymmetry": 0.26, "isotope": "49Ti", "quadrupole_coupling_size_MHz": 48.6, "highest_NQR_line_MHz": 10.3}, "V": {"Vzz_1e21_V_per_m2": 1.3, "asymmetry": 0.22, "Vzz_axis": "at 64° to its shortest bond (to F)", "isotope": "51V", "quadrupole_coupling_size_MHz": 1.63, "highest_NQR_line_MHz": 0.348}, "F1": {"Vzz_1e21_V_per_m2": -4.52, "asymmetry": 0.78}, "F2": {"Vzz_1e21_V_per_m2": 3.85, "asymmetry": 0.84}, "F3": {"Vzz_1e21_V_per_m2": -4.63, "asymmetry": 0.78}}}, "structure": {"cell": {"a": 5.47, "b": 9.54, "c": 11.116, "beta": 90}, "sites": [["K", "4a", 0, 0, 0], ["Ti", "4e", 0, 0.334, 0.25], ["V", "4e", 0, 0.6678, 0.25], ["F", "8f", 0.1296, 0.4932, 0.1552], ["F", "8f", 0.171, 0.1884, 0.1553], ["F", "8f", 0.192, 0.1824, 0.6526]], "relaxed_in": "r²SCAN+U (U = 1.4 eV on Ti and 1 eV on V)", "starting_structure": "a calculated one from the Alexandria database"}, "ground_state": {"method": "r²SCAN+U", "program": "dft", "energy_above_hull_meV_per_atom": 44, "magnetic_order": "antiferromagnetic"}, "notes_on_the_results": {"notes": ["By Löwdin's projections, V's d orbitals hold 3.49 electrons, and dxy + dx²−y² − (dxz + dyz)/2 − dz² is −0.07, with z along the axis of Vzz. These counts move charge from anions to cations, so they compare only between sites with like neighbours, and to about 0.03 electron. A positive imbalance makes Vzz more positive, but uneven p orbitals, which aren't counted, often outweigh it.", "Where the asymmetry is near 1, Vzz's sign and axis say little.", "The remaining notes are on the crystal's structure and ground state.", "The crystal's relaxation began in space group P-31c with 18 atoms in the primitive cell, and didn't keep that symmetry.", "The electrons with a U may settle in several states, and this is the lowest that a search found in this cell."]}, "run_times": {"this_property": ["r²SCAN+U single point with electric field gradients (36 atoms, 64 k-points, spin-polarised): 55 s on 16 vCPUs (Intel Xeon).", "r²SCAN+U single point (36 atoms, 64 k-points, spin-polarised): 63 s on 16 vCPUs (Intel Xeon).", "Together these used 31 vCPU-minutes."]}}